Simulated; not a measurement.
{"formula": "Hf2Ir2BiSb", "space_group": "Pm", "property": "orbital make-up of the electronic states", "method": {"name": "r²SCAN, with Löwdin's projections of the states", "program": "our DFT code", "known_error": "In our tests on 61 crystals, our DFT code and VASP agreed within 0.05 eV on a centre and 1 point on a share nine times in ten, but another choice of orbitals often changes a share by 10 to 60% of itself, and typically moves a centre by 0.1 eV, or by 0.3 for an early metal's d and 0.7 for a metal's p."}, "notes": ["Our DFT code projects the states on free atoms' orbitals, made orthogonal by Löwdin's method, and our own script averages over energy, so counts and shares are approximate.", "A shell's centre is the mean energy of the middle 80% of its filled states, over all its element's atoms, and its marks are the means around their 10% and 90% points. Its count includes its share of the bonds, so a formally empty shell has one too.", "Energies are from the valence-band top, and states are counted down to −12 eV, or −17 for Hf 5d, Bi 6s, Bi 6p, Sb 5s and Sb 5p. A shell may have gaps between its marks, so its centre is a mean and needn't be a level. Weight in a distant band can pull a mark far out, and the centre too.", "The shares of the highest filled and the lowest empty state are means over any states that are degenerate with them. Those within 0.3 eV can differ, since a flatter band nearby can outweigh that state.", "The remaining notes are on the crystal's structure and ground state.", "The ground state's band edges weren't searched for again with spin–orbit coupling, so its gap with that may be too wide. The ground state's two gaps alone don't show whether spin–orbit coupling has inverted the bands.", "Without spin–orbit coupling, the gap in r²SCAN of a compound of Pb, Bi or Po can be far wider than the real one, as it is in PbTe and Bi₂Te₃.", "With spin–orbit coupling a gap in r²SCAN is usually too narrow, unless the bands are inverted, so it needn't be nearer the real one than the gap without."], "caution": "Some of these results are doubtful; see the notes after them.", "structure": {"cell": {"a": 11.012, "b": 4.493, "c": 11.021, "beta": 109.49}, "sites": [["Hf", "1a", 0, 0, 0], ["Hf", "1a", 0.2467, 0, 0.7486], ["Hf", "1a", 0.4979, 0, 0.4952], ["Hf", "1a", 0.7467, 0, 0.2477], ["Hf", "1b", 0.1219, 0.5, 0.3691], ["Hf", "1b", 0.3712, 0.5, 0.1248], ["Hf", "1b", 0.6245, 0.5, 0.8744], ["Hf", "1b", 0.8738, 0.5, 0.6226], ["Ir", "1a", 0.0027, 0, 0.7524], ["Ir", "1a", 0.2468, 0, 0.4911], ["Ir", "1a", 0.4964, 0, 0.2516], ["Ir", "1a", 0.752, 0, 0.002], ["Ir", "1b", 0.1232, 0.5, 0.1231], ["Ir", "1b", 0.3686, 0.5, 0.8737], ["Ir", "1b", 0.6245, 0.5, 0.6189], ["Ir", "1b", 0.8678, 0.5, 0.3682], ["Bi", "1a", 0.4978, 0, 0.999], ["Bi", "1a", 0.749, 0, 0.7486], ["Bi", "1a", 0.9976, 0, 0.4972], ["Bi", "1b", 0.3729, 0.5, 0.6225], ["Sb", "1a", 0.2474, 0, 0.2468], ["Sb", "1b", 0.1227, 0.5, 0.874], ["Sb", "1b", 0.6223, 0.5, 0.372], ["Sb", "1b", 0.8733, 0.5, 0.1231]], "relaxed_in": "r²SCAN", "starting_structure": "a calculated one from the Open Quantum Materials Database"}, "values": {"filled_shells": {"Hf 5d": {"electrons_per_atom": 3.0, "centre_eV": -2.47, "lower_mark_eV": -6.4, "upper_mark_eV": -0.5}, "Ir 5d": {"electrons_per_atom": 8.1, "centre_eV": -2.96, "lower_mark_eV": -4.7, "upper_mark_eV": -1.4}, "Bi 6s": {"electrons_per_atom": 1.6, "centre_eV": -11.79, "lower_mark_eV": -12.4, "upper_mark_eV": -7.4}, "Bi 6p": {"electrons_per_atom": 3.5, "centre_eV": -3.68, "lower_mark_eV": -5.9, "upper_mark_eV": -0.8}, "Sb 5s": {"electrons_per_atom": 1.5, "centre_eV": -10.31, "lower_mark_eV": -10.9, "upper_mark_eV": -5.9}, "Sb 5p": {"electrons_per_atom": 3.5, "centre_eV": -3.87, "lower_mark_eV": -6.0, "upper_mark_eV": -0.9}}, "shares_within_0.3_eV_of_the_valence_band_top_percent": {"Hf 5d": 75, "Bi 6p": 8, "Ir 5d": 5, "Sb 5p": 5, "the rest": 6}, "shares_within_0.3_eV_of_the_conduction_band_bottom_percent": {"Bi 6s": 22, "Sb 5s": 18, "Hf 5d": 14, "Ir 5d": 3, "Bi 6p": 1, "Sb 5p": 1, "the rest": 42}, "shares_of_the_highest_filled_state_percent": {"Hf 5d": 85, "Bi 6p": 5, "Sb 5p": 3, "the rest": 7}, "shares_of_the_lowest_empty_state_percent": {"Bi 6s": 26, "Sb 5s": 23, "Hf 5d": 2, "the rest": 48}}, "ground_state": {"method": "r²SCAN", "program": "our DFT code", "energy_above_hull_meV_per_atom": 0, "magnetic_order": "none"}, "notes_on_the_results": {"notes": ["The rest of the states lies in shells that aren't named, such as most elements' outer s, or in no orbital, as between the atoms. At the conduction-band bottom it is so large that the named shells are a poor description. Most metals' empty p shells aren't projected on, so their neighbours' counts and shares take in part of that weight.", "These states are calculated without spin–orbit coupling, which would split Bi 6p, Hf 5d, Ir 5d and Sb 5p, and could mix or swap the make-up of the band edges."]}, "run_times": {"this_property": ["Our DFT code, r²SCAN single point with density of states (24 atoms, 63 k-points, 468-point k-mesh for the density of states): 7.3 min on 16 vCPUs (AMD EPYC)."]}}